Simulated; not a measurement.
{"formula": "Ru2TiSn", "space_group": "Fm-3m", "property": "point defect", "of": {"defect": "interstitial H"}, "method": {"name": "HSE06 supercell at one k-point, with the atoms held where r²SCAN left them after a search in PBEsol, and corrected for its size", "program": "VASP 6.6.1, with our DFT code for the band gap and the permittivities, our DFT code for the step to the valence-band top, and pydefect 0.10.1 for the correction", "known_error": "This sort of defect wasn't checked systematically, but donors' levels deeper than 0.1 eV were 0.3 eV from measured ones on average, and anion vacancies' 0.5 eV. Any check of this hybrid's levels against measurement, here or in the notes, used r²SCAN's step from the supercell's highest filled level to the valence-band top. None was repeated with the hybrid's own step, which is used here. That step is calculated in our DFT code, and is taken to be the same in VASP."}, "notes": ["Charges from +1 to −1 were calculated, in a supercell of 52 atoms whose images lie 9.9 Å apart. There, at one mean-value k-point, away from Γ, VASP relaxed eleven defect structures with PBEsol, and then, with r²SCAN, the best at each charge that the defect held. A relaxation stops, often at its first step in the second functional, once it is predicted to gain under 4 meV more in the first or 8 meV in the second, and that gain is counted. One that runs out of steps may have up to 50 meV left. The size correction (after Kumagai and Oba) uses a static permittivity of 58, from our DFT code's perturbation theory with r²SCAN. That functional gives this crystal a direct gap of only 0.23 eV, so the permittivity is a rough one, from a coarse k-mesh that avoids the points of high symmetry.", "This method has missed carriers that trap themselves on low-spin Co in its oxides, so it may miss one on Ru here, and a level near a band edge may in truth be deeper.", "Only its likeliest places were calculated, so a lower one may have been missed. Only the nearest neighbours are listed, so longer bonds may be left out.", "The remaining notes are on the crystal's structure and ground state.", "In an intermetallic compound, boride, carbide or silicide of a transition metal, the gap in r²SCAN can be too wide as well as too narrow."], "caution": "Some of these results are doubtful; see the notes after them.", "structure": {"cell": {"a": 6.252}, "sites": [["Ru", "8c", 0.25, 0.25, 0.25], ["Ti", "4a", 0, 0, 0], ["Sn", "4b", 0.5, 0.5, 0.5]], "relaxed_in": "r²SCAN", "starting_structure": "a calculated one from the Materials Cloud three-dimensional crystals database, as copied in the data set Massive Atomic Diversity"}, "values": {"host_band_gap_eV": 0.67, "stable_charges": [1, 0], "further_charges_may_be_stable": true, "transition_levels": [{"charges": "+1/0", "above_valence_band_eV": 0.32, "below_conduction_band_eV": 0.34}]}, "ground_state": {"method": "r²SCAN", "program": "our DFT code", "energy_above_hull_meV_per_atom": 0, "magnetic_order": "none"}, "notes_on_the_results": {"notes": ["VASP then ran HSE06 on three of the defect's structures and on the perfect cell, with the atoms held. Those are the states that were stable in r²SCAN or might become so, and the hybrid hasn't tested any other charge. The valence-band top is the perfect cell's highest level, moved by HSE06's own step from its k-point to the true top, and the gap of 0.7 eV is HSE06's by our DFT code. These values leave out spin–orbit coupling, which hardly changes the ground state's gap. The step from the perfect cell's highest filled level to the valence-band top is 0.76 eV, by two HSE06 runs in our DFT code on r²SCAN's structures: the perfect supercell at its one k-point, and the crystal's own cell on a k-mesh. Having only one k-point shifts that level, usually downwards through the exact exchange, and counting the step from it cancels that error.", "A carrier is widely spread in the hybrid. In so small a cell its exchange with itself and the size correction then make its level too deep, so that isn't settled.", "A charge of −1 isn't counted, since its last carriers are probably the band's own, which only so small a cell holds near the defect.", "As the Fermi level rises through the gap, the defect's charge seems to go from +1 to 0, then −1. (+1/0) lies 0.32 eV above the valence-band top and 0.34 eV below the conduction-band bottom. (0/−1) isn't settled, and came out 0.58 eV above the valence-band top and 0.09 eV below the conduction-band bottom.", "Counting from the valence-band top, the study from r²SCAN's energies, in the same gap, has (+1/0) at 0.58 eV.", "At a charge of +1, it has 2 Ru at 1.67 Å and 1 Ti at 1.91 Å. At a charge of 0, with one unpaired electron and 54% of the atoms' spin on two Ru, it has 2 Ru at 1.66 to 1.70 Å and 1 Ti at 2.01 Å. At a charge of −1, it has 2 Ru at 1.72 Å and 1 Ti at 2.09 Å.", "At a charge of −1 a carrier has a wide orbital, which in so small a cell gains up to 0.16 eV too much by exchange with itself, so it may be bound that much less."]}, "run_times": {"this_property": ["Our DFT code, r²SCAN single point (4 atoms, 5×5×5 k-mesh): 4 s on 4 vCPUs (Intel Xeon Platinum 8259CL).", "Our DFT code, HSE06 single point (4 atoms, 6×6×6 k-mesh): 9 s on 16 vCPUs (AMD EPYC).", "Our DFT code, HSE06 single point with band energies (4 atoms, 6×6×6 k-mesh, bands at 2 k-points): 22 s on 16 vCPUs (AMD EPYC).", "Our DFT code, r²SCAN single point with band energies (4 atoms, 7×7×7 k-mesh, bands at 4 k-points): 4 s on 4 vCPUs (AMD EPYC).", "Our DFT code, r²SCAN DFPT permittivity and Born charges with their ground state (4 atoms, 5×5×5 k-mesh): 42 s on 4 vCPUs (AMD EPYC).", "Our DFT code, r²SCAN DFPT Γ-point phonons with their ground state (4 atoms, 5×5×5 k-mesh): 69 s on 4 vCPUs (AMD EPYC).", "pydefect, finite-size charge corrections, 13 runs: 2 to 3 s each on 4 vCPUs (AMD EPYC), summing to 31 s.", "Our DFT code, HSE06 single point of the perfect supercell for the step to the valence-band top (52 atoms, 1 k-point): 34 s on 16 vCPUs (Intel Xeon).", "Our DFT code, HSE06 single point with band edges for the step to the valence-band top (4 atoms, 392 k-points): 24 s on 16 vCPUs (Intel Xeon).", "Its runs, timed or not, include those on the perfect crystal, and the semilocal search for the defect's structures."]}}